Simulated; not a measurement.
{"formula": "HfV2O7", "space_group": "Pa-3", "property": "electric field gradients and quadrupole couplings", "method": {"name": "r²SCAN", "program": "dft", "known_error": "In our tests on 74 crystals, 83 quadrupole couplings of various elements lay typically 10% from the measured ones, and within 25% four times in five, though small ones can be far off."}, "notes": ["The gradients are for atoms at rest. Vzz is the tensor's principal value of largest size. A coupling is the size of eQVzz/h, for the isotope's tabulated quadrupole moment Q (Stone, IAEA, INDC(NDS)-0833, 2021). A site's number counts its element's sites in the structure's order.", "Spin–orbit coupling is left out, which can move the gradients at and beside Hf. In our tests it moved some heavy elements' by next to nothing, and Bi's in Bi₂Se₃ by over half.", "The remaining notes are on the crystal's structure and ground state.", "In our tests on thirteen oxides of pentavalent V, the gap in r²SCAN was from 13% narrower than the measured one to 30% wider, and more often wider."], "values": {"sites": {"Hf": {"Vzz_1e21_V_per_m2": 0.89, "asymmetry": 0.0, "isotope": "177Hf", "quadrupole_coupling_size_MHz": 72.1, "highest_NQR_line_MHz": 15.5}, "V": {"Vzz_1e21_V_per_m2": 2.49, "asymmetry": 0.0, "Vzz_axis": "along ⟨111⟩ (towards a neighbouring O)", "isotope": "51V", "quadrupole_coupling_size_MHz": 3.13, "highest_NQR_line_MHz": 0.671}, "O1": {"Vzz_1e21_V_per_m2": 4.74, "asymmetry": 0.0, "isotope": "17O", "quadrupole_coupling_size_MHz": 2.94, "highest_NQR_line_MHz": 0.881}, "O2": {"Vzz_1e21_V_per_m2": 2.73, "asymmetry": 0.71, "isotope": "17O", "quadrupole_coupling_size_MHz": 1.69, "highest_NQR_line_MHz": 0.469}}}, "structure": {"cell": {"a": 8.874}, "sites": [["Hf", "4a", 0, 0, 0], ["V", "8c", 0.3854, 0.3854, 0.3854], ["O", "4b", 0.5, 0.5, 0.5], ["O", "24d", 0.0634, 0.704, 0.4079]], "relaxed_in": "r²SCAN", "starting_structure": "a calculated one from the Materials Project"}, "ground_state": {"method": "r²SCAN", "program": "dft", "energy_above_hull_meV_per_atom": 0, "magnetic_order": "none"}, "notes_on_the_results": {"notes": ["By Löwdin's projections, V's d orbitals hold 3.22 electrons, and dxy + dx²−y² − (dxz + dyz)/2 − dz² is +0.11, with z along the axis of Vzz. These counts move charge from anions to cations, so they compare only between sites with like neighbours, and to about 0.03 electron. A positive imbalance makes Vzz more positive, but uneven p orbitals, which aren't counted, often outweigh it."]}, "run_times": {"this_property": ["r²SCAN single point with electric field gradients (40 atoms, 54 k-points): 8 s on 16 vCPUs (AMD EPYC).", "r²SCAN single point (40 atoms, 54 k-points): 13 s on 16 vCPUs (AMD EPYC).", "Together these used 5.6 vCPU-minutes."]}}